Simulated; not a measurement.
{"formula": "LaAgGa", "space_group": "C2/m", "property": "electric field gradients and quadrupole couplings", "method": {"name": "r²SCAN", "program": "dft", "known_error": "In our tests on 74 crystals, 83 quadrupole couplings of various elements lay typically 10% from the measured ones, and within 25% four times in five, though small ones can be far off."}, "notes": ["The gradients are for atoms at rest. Vzz is the tensor's principal value of largest size. A coupling is the size of eQVzz/h, for the isotope's tabulated quadrupole moment Q (Stone, IAEA, INDC(NDS)-0833, 2021)."], "caution": "Some of these results are doubtful; see the notes after them.", "values": {"sites": {"La": {"Vzz_1e21_V_per_m2": 4.54, "asymmetry": 0.44, "isotope": "139La", "quadrupole_coupling_size_MHz": 22.6, "highest_NQR_line_MHz": 4.74}, "Ag": {"Vzz_1e21_V_per_m2": 10.1, "asymmetry": 0.36}, "Ga": {"Vzz_1e21_V_per_m2": 4.63, "asymmetry": 0.48, "Vzz_axis": "at 74° to its shortest bond (to Ga)", "isotope": "69Ga", "quadrupole_coupling_size_MHz": 19.2, "highest_NQR_line_MHz": 9.94}}}, "structure": {"cell": {"a": 10.749, "b": 4.712, "c": 7.751, "beta": 133}, "sites": [["La", "4i", 0.0274, 0, 0.2874], ["Ag", "4i", 0.3239, 0, 0.2799], ["Ga", "4i", 0.3436, 0, 0.886]], "relaxed_in": "r²SCAN", "starting_structure": "a calculated one from the Alexandria database"}, "ground_state": {"method": "r²SCAN", "program": "dft", "energy_above_hull_meV_per_atom": 31, "magnetic_order": "none"}, "notes_on_the_results": {"notes": ["By Löwdin's projections, Ga's p orbital along the axis of Vzz holds 0.82 electrons, and the two across it 0.86 each on average. These counts move charge from anions to cations, so they compare only between sites with like neighbours, and to about 0.03 electron. In our tests an imbalance of under 0.2 electron followed the gradient poorly.", "At La and Ag, a coarser mesh of k-points may change the gradient by up to a quarter, or by 0.04 × 10²¹ V/m² where it is small.", "The remaining notes are on the crystal's structure and ground state.", "The crystal lies 31 meV per atom above another structure of this formula, one built by analogy with a form of CeAgGa, in space group Imm2."]}, "run_times": {"this_property": ["r²SCAN single point with electric field gradients, 2 runs (6 atoms): 23 s (1,296 k-points) and 41 s (2,808 k-points) on 16 vCPUs (Intel Xeon).", "r²SCAN single point (6 atoms, 672 k-points): 64 s on 4 vCPUs (Intel Xeon).", "Together these used 21 vCPU-minutes."]}}